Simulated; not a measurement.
{"formula": "Sc3InS6", "space_group": "R3", "property": "phonon spectrum", "method": {"name": "harmonic phonons by finite displacements in r²SCAN", "program": "The DFT code for the forces and phonopy 4.13 for the interpolation, with our own scripts for the force constants and sums", "known_error": "In our tests of r²SCAN on insulators without moments, the highest optical frequency at Γ, without any longitudinal shift, was typically 1.3% from the measured one (91 crystals) and the entropy at 298 K 1.2% (62), with nine in ten within about 6 and 4%, but one soft polar mode was 30% too low."}, "notes": ["The force constants are from frozen waves at 4 distinct wavevectors, on a superlattice that is at least 12 Å across.", "The LO–TO splitting is from Born charges and ε∞ found by perturbation theory with r²SCAN.", "The optical frequencies at Γ are without the shift of the longitudinal modes.", "The sums over the modes are given whether or not the crystal survives to each temperature, and leave out anharmonicity and thermal expansion.", "An instability between the calculated wavevectors could be missed, as could a weak one to a uniform strain.", "The Debye temperature is that of a Debye spectrum with the same mean frequency, and can lie far from the usual one, which rests on the sound waves.", "The dispersion's lines are in the reciprocal axes of the conventional cell, and run from Γ up to the wave that doubles the primitive cell. A point with * is interpolated, which is least sure for the lowest branches, and can make a real mode imaginary. At ζ = 0 the longitudinal modes have their shift for that direction.", "Wavevectors q are in the reciprocal axes of the conventional cell.", "The remaining notes are on the crystal's structure and ground state.", "The gap in r²SCAN is typically 20 to 30% too narrow, by our tests."], "structure": {"cell": {"a": 6.495, "c": 17.626}, "sites": [["Sc", "3a", 0, 0, 0], ["Sc", "3a", 0, 0, 0.1958], ["Sc", "3a", 0, 0, 0.5049], ["In", "3a", 0, 0, 0.7017], ["S", "9b", 0.0015, 0.69, 0.5972], ["S", "9b", 0.0107, 0.3102, 0.0975]], "relaxed_in": "r²SCAN", "starting_structure": "a calculated one from the Alexandria database"}, "values": {"has_imaginary_modes": false, "highest_frequency_cm-1": 392, "optical_frequencies_at_gamma_cm-1": [91, 112, 112, 140, 140, 140, 157, 157, 167, 185, 185, 214, 234, 234, 253, 253, 256, 265, 265, 279, 285, 285, 294, 319, 324, 324, 347], "highest_longitudinal_frequency_at_gamma_cm-1": 392, "frequencies_at_zone_boundary_cm-1": {"q = (0, 1/2, 1)": [64, 78, 81, 99, 105, 117, 126, 130, 148, 155, 162, 174, 186, 194, 204, 220, 232, 247, 258, 262, 267, 280, 282, 286, 297, 312, 323, 330, 339, 352], "q = (1/2, 0, 1/2)": [67, 73, 76, 89, 102, 116, 141, 149, 159, 171, 176, 183, 193, 198, 203, 206, 218, 231, 245, 254, 265, 269, 276, 282, 295, 300, 332, 335, 360, 370], "q = (0, 0, 3/2)": [73, 73, 84, 93, 93, 121, 155, 155, 160, 169, 169, 184, 191, 191, 204, 218, 218, 225, 248, 248, 258, 258, 296, 305, 305, 309, 311, 311, 366, 388]}, "dispersion_cm-1": {"(ζ, 0, 0)": {"ζ = 0": [0, 0, 0, 91, 112, 113, 140, 140, 142, 157, 161, 167, 185, 190, 214, 234, 236, 253, 255, 256, 265, 279, 282, 285, 295, 319, 322, 324, 347, 392], "ζ = 3/4*": [66, 68, 83, 98, 106, 123, 129, 143, 153, 162, 172, 184, 187, 195, 201, 216, 230, 238, 245, 256, 262, 271, 285, 292, 299, 303, 323, 327, 356, 373], "ζ = 3/2": [64, 78, 81, 99, 105, 117, 126, 130, 148, 155, 162, 174, 186, 194, 204, 220, 232, 247, 258, 262, 267, 280, 282, 286, 297, 312, 323, 330, 339, 352]}, "(ζ, ζ, 0)": {"ζ = 0": [0, 0, 0, 91, 112, 113, 140, 140, 142, 157, 161, 167, 185, 190, 214, 234, 236, 253, 255, 256, 265, 279, 282, 285, 295, 319, 322, 324, 347, 392], "ζ = 1/3*": [69, 75, 78, 97, 103, 117, 125, 141, 153, 157, 175, 182, 191, 198, 201, 217, 229, 239, 245, 259, 267, 274, 277, 284, 294, 300, 326, 339, 349, 361], "ζ = 1/2": [64, 78, 81, 99, 105, 117, 126, 130, 148, 155, 162, 174, 186, 194, 204, 220, 232, 247, 258, 262, 267, 280, 282, 286, 297, 312, 323, 330, 339, 352]}, "(0, 0, ζ)": {"ζ = 0": [0, 0, 0, 96, 112, 112, 140, 140, 140, 157, 157, 185, 185, 188, 217, 234, 234, 253, 253, 265, 265, 271, 285, 285, 294, 317, 324, 324, 346, 390], "ζ = 3/4*": [48, 48, 76, 99, 105, 113, 137, 143, 146, 159, 162, 187, 188, 193, 213, 224, 233, 242, 251, 254, 259, 264, 292, 292, 294, 313, 318, 321, 358, 389], "ζ = 3/2": [73, 73, 84, 93, 93, 121, 155, 155, 160, 169, 169, 184, 191, 191, 204, 218, 218, 225, 248, 248, 258, 258, 296, 305, 305, 309, 311, 311, 366, 388]}}, "density_of_states": {"bin_width_cm-1": 20, "percent_of_modes": [0, 0, 1, 6, 6, 6, 5, 9, 5, 9, 4, 7, 7, 10, 8, 4, 6, 4, 2, 1]}, "mean_frequency_cm-1": 211, "mean_frequency_by_element_cm-1": {"Sc": 203, "In": 110, "S": 231}, "debye_temperature_of_the_mean_frequency_K": 404, "widest_gap_cm-1": 0, "zero_point_energy_meV_per_atom": 39.2, "vibrational_free_energy_meV_per_atom": {"50 K": 39, "100 K": 36, "200 K": 22, "298 K": -3, "600 K": -120, "1000 K": -335}, "vibrational_entropy_J_per_K_mol_atoms": {"50 K": 2.2, "100 K": 8.1, "200 K": 19.8, "298 K": 28.4, "600 K": 44.9, "1000 K": 57.5}, "isochoric_heat_capacity_J_per_K_mol_atoms": {"50 K": 4.8, "100 K": 12.8, "200 K": 20.3, "298 K": 22.6, "600 K": 24.3, "1000 K": 24.7}, "isochoric_specific_heat_at_298_K_J_per_g_K": 0.512, "mean_on_site_force_constant_N_per_m": {"Sc": 127, "In": 109, "S": 113}, "rms_displacement_along_one_axis_at_298_K_Å": {"Sc": 0.091, "In": 0.098, "S": 0.093}, "rms_displacement_along_one_axis_at_0_K_Å": {"Sc": 0.048, "In": 0.041, "S": 0.052}, "rms_displacement_by_axis_at_298_K_Å": {"Sc": {"c": 0.091, "perpendicular to c": 0.09}, "In": {"c": 0.104, "perpendicular to c": 0.096}, "S": {"c": 0.097, "perpendicular to c": 0.091}}}, "ground_state": {"method": "r²SCAN", "program": "dft", "energy_above_hull_meV_per_atom": 45, "magnetic_order": "none"}, "notes_on_the_results": {"notes": ["The zone's boundary is listed only where a wave doubles the cell. The softest mode there has 59% of its kinetic energy on In, 25% on S and 16% on Sc. In moves furthest.", "The spectrum has no gap wider than 6 cm⁻¹."]}, "run_times": {"this_property": ["r²SCAN single point, 21 runs (10 atoms, 128 k-points): 20 to 35 s each on 4 vCPUs (AMD EPYC), summing to 11 min.", "r²SCAN single point, 72 runs (20 atoms, 64 k-points): 13 to 40 s each on 16 vCPUs (AMD EPYC), summing to 24 min.", "r²SCAN DFPT permittivity and Born charges with their ground state (10 atoms, 81 k-points, further k-points of its own for the field's response): 45 s on 4 vCPUs (Intel Xeon Platinum 8175M).", "phonopy, phonon spectrum and thermal properties from given force constants (10 atoms): 5 s on 4 vCPUs (AMD EPYC).", "phonopy, phonon density of states from given force constants (10 atoms): 4 s on 4 vCPUs (AMD EPYC).", "phonopy, phonon dispersion from given force constants (10 atoms): 2 s on 4 vCPUs (AMD EPYC).", "Together these used 7.2 vCPU-hours."]}}